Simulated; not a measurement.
{"formula": "La2Si4CN6", "space_group": "Pnma", "property": "vacancy", "of": {"defect": "La vacancy", "charge": 0}, "method": {"name": "r²SCAN supercell, relaxed in a fixed cell", "program": "dft", "known_error": "In 25 pure metals the vacancy's energy was 0.3 eV from the measured one on average and up to 1.1 eV off, and five vacancies other than O's in compounds with a gap were 0.2 to 1.1 eV too low; no alloy or metallic compound was checked, and of magnetic compounds only two oxides, whose O vacancies were 0.3 and 0.9 eV too high."}, "notes": ["Only the neutral defect was calculated, though in a crystal with a gap a charged one may cost less.", "An element's sites are numbered in the order in which the structure lists them.", "The remaining notes are on the crystal's structure and ground state.", "The gap in r²SCAN is typically 20 to 30% too narrow, by our tests."], "values": {"formation_energy_with_its_atom_put_in_its_element_eV": null, "element_as": null, "change_of_net_moment_muB": null}, "structure": {"cell": {"a": 10.179, "b": 6.014, "c": 10.551}, "sites": [["La", "4c", 0.05, 0.25, 0.1047], ["La", "4c", 0.4089, 0.25, 0.0612], ["Si", "4c", 0.0172, 0.25, 0.7399], ["Si", "4c", 0.2972, 0.25, 0.5758], ["Si", "8d", 0.2275, 0.0037, 0.3305], ["C", "4c", 0.2047, 0.25, 0.7369], ["N", "4c", 0.2693, 0.25, 0.2545], ["N", "4c", 0.4648, 0.25, 0.6069], ["N", "8d", 0.0548, 0.5206, 0.3335], ["N", "8d", 0.2225, 0.51, 0.9871]], "relaxed_in": "r²SCAN", "starting_structure": "a calculated one from the Materials Project"}, "ground_state": {"method": "r²SCAN", "program": "dft", "energy_above_hull_meV_per_atom": 0, "magnetic_order": "none"}, "notes_on_the_results": {"notes": ["Its energy isn't settled. The crystal itself has a lower form, into which the defect lets it relax. With the atom put back, the supercell of 104 atoms relaxes to 2 meV per atom under the crystal, or 0.21 eV in all. There N has moved furthest, by 0.30 Å, and to within 0.1 Å the space group is P2_1/c. In a supercell of 104 atoms that repeats every 11.8 Å, the calculation gave 9.84 eV for the vacancy on La1, against double hcp La (space group P6_3/mmc). That is after 0.17 eV was taken off, by an estimate, for electrons or holes that crowd the bands. The vacancy is set against the supercell relaxed without it, which lies 0.21 eV under the undistorted crystal. The cell's net moment changed by 0.91 μB. A lone vacancy's energy in this crystal may be very different, so nothing here counts as a value. A learned potential (PET-OMat) gave DFT its first guess. 16 further starting structures for DFT had a new bond between two of the vacancy's anions, or one anion moved into the empty site. One of the first kind gave the lowest form, though those anions moved apart again. Its lead over the other forms may include the crystal's own gain."]}, "run_times": {"this_property": ["The learned potential PET-OMat, relaxations of a supercell with a vacancy (103 atoms, 2 defect positions): 77 s on 16 vCPUs (AMD EPYC).", "r²SCAN relaxation in a fixed cell, 38 runs (4 k-points): from 22 s (104 atoms, 5 steps) to 3.0 min (103 atoms, spin-polarised, 15 steps) on 16 vCPUs (AMD EPYC), summing to 40 min.", "r²SCAN single point, 43 runs: from 12 s (52 atoms, 32 k-points) to 1.7 min (103 atoms, 16 k-points, spin-polarised) on 16 vCPUs (AMD EPYC), summing to 24 min.", "r²SCAN single point (52 atoms, 8 k-points): 18 s on 4 vCPUs (AMD EPYC).", "Together these used 17 vCPU-hours.", "Its runs, timed or not, include those on the perfect crystal, but not any shared ones behind its element's energy."]}}